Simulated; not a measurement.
{"material": "amorphous Nb₀.₉Hf₀.₁O₂.₄₅ on Ge₇Sn", "family": "amorphous insulators on silicon, germanium and other cubic channels", "design": {"channel": "Ge7Sn", "host": "Nb", "guest": "Hf", "share": 0.1, "nitrogen": 0}, "what": "one periodic stack of amorphous Nb₀.₉Hf₀.₁O₂.₄₅ and Ge₇Sn(001), with two interfaces", "formula": "Hf4Nb34Sn12Ge76O109", "method": "A stack is periodic, with two abrupt interfaces on Ge₇Sn(001), and has no native oxide, interlayer, hydrogen or fixed charge. The insulator has just enough extra anions to take the electrons of the faces' cut bonds. The channel is an unstrained, ordered cell of eight atoms, and not a random alloy. The insulator was melted and quenched between the faces by the learned potential PET-MAD, with every mass set to 25 u, under restraints that keep the channel whole, its back bonds free of anions, the anions apart and the film unpolarised. Then r²SCAN relaxed it for up to about eight steps at one k-point, with the channel's inner planes held, and lined up the two sides by the potentials at their atoms. The insulator's edges are medians over 6 cells of the glass alone, which PET-MAD quenched and r²SCAN relaxed. They are from PBE0 with 1/ε∞ of exact exchange, in one snapshot of PET-MAD's zero-point and 300 K vibrations. The channel's edges are HSE06's at r²SCAN's lattice, with the valence edge raised as spin–orbit coupling raises r²SCAN's. The code is our DFT code, but for the channel's lattice and spin–orbit shift and the glass's ε∞, which are VASP's.", "check_against_measurements": {"summary": "This method failed its check, against internal photoemission from one group on 12 channels and photoemission from seven groups on silicon. Between channels, a change in the insulator's conduction edge over the channel's valence edge was 0.68 eV off (root mean square), where 0.5 was allowed and predicting no change gives 0.70. A change of insulator was 0.69 eV off for electrons, against 0.64, and 0.87 for holes, against 0.92. Without silica, both were about twice as far off as predicting no change. Against internal photoemission, the conduction edges of insulators other than silica lay 0.5 eV too low on silicon, on average, and 0.5 eV too high on germanium. Barriers for holes were 0.7 eV too high on average, and Al₂O₃'s and HfO₂'s on silicon 0.9 to 2.3 eV too high. Nine of the alloy channels weren't compared, SiGe among them. The channel's gap, which the barrier for electrons subtracts, is unchecked, as are the density, the permittivity and the bonds.", "properties": {}}, "caveats": ["The potential feels no long-range field, and it sets where the ions near the interface end up, and so the interface's dipole. Melting eight pairs again in r²SCAN moved their mean barriers by up to 0.7 eV, and the standard errors leave that out.", "A stack has a gap if r²SCAN gives it over 0.3 eV at its one k-point. The others are averaged in, and the mean is unsound if they are the majority.", "By our own rule, a cell is partly crystallised if its cations' strongest Bragg peak is over half a perfect crystal's. Glassy ones have 0.15 to 0.4 of it, and some lie between.", "The hybrid's gaps of these glasses can miss those of real films by about 2 eV either way. Silica's is 9.9 eV against a measured 8.9 (Afanas'ev and Stesmans, 2000)."], "caution": "Some of these results are doubtful; see the notes after them.", "this_stack": {"electron_barrier_ev": 1.092, "hole_barrier_ev": 4.243, "r2scan_gap_at_one_k_point_ev": 0.508}, "mean_of_all_stacks": {"electron_barrier_ev": 1.441, "hole_barrier_ev": 3.893, "percent_with_a_gap": 50.0}, "partly_crystallised": false, "strongest_bragg_peak_of_the_cations": 0.237, "mean_atom_of_the_channel_faces": {"bonds_to_insulator_anions": 2.188, "bonds_to_insulator_cations": 0.0, "bonds_along_the_face": 0.0, "share_with_under_four_bonds": 0.0}, "largest_force_left_ev_angstrom": 0.458, "quench_ps": 14.1, "structure_from_learned_potential": {"lattice_angstrom": [[11.592, 0.0, 0.0], [0.0, 11.592, 0.0], [0.0, 0.0, 37.897]], "sites_fractional": [["Ge", 0.0198, 0.9929, 0.378], ["Ge", 0.227, 0.217, 0.3871], ["Ge", 0.0304, 0.5147, 0.3823], ["Ge", 0.2246, 0.7412, 0.3853], ["Ge", 0.4977, 0.0209, 0.3836], ["Ge", 0.7091, 0.2185, 0.3941], ["Ge", 0.5455, 0.5074, 0.3892], ["Ge", 0.7105, 0.7497, 0.3875], ["Ge", 0.1251, 0.3643, 0.3473], ["Sn", 0.3762, 0.1407, 0.3406], ["Ge", 0.1265, 0.8649, 0.3396], ["Sn", 0.3812, 0.6174, 0.352], ["Ge", 0.638, 0.3689, 0.3476], ["Sn", 0.8693, 0.1318, 0.35], ["Ge", 0.6115, 0.8805, 0.3461], ["Sn", 0.8678, 0.6341, 0.3497], ["Ge", 0.9989, 0.2526, 0.3069], ["Ge", 0.2491, 0.9961, 0.3048], ["Ge", 0.9971, 0.7468, 0.3051], ["Ge", 0.2493, 0.4931, 0.3091], ["Ge", 0.5135, 0.2651, 0.3048], ["Ge", 0.7456, 0.9973, 0.3083], ["Ge", 0.4984, 0.7503, 0.3078], ["Ge", 0.7519, 0.4975, 0.3077], ["Ge", 0.125, 0.125, 0.2689], ["Ge", 0.375, 0.375, 0.2689], ["Ge", 0.125, 0.625, 0.2689], ["Ge", 0.375, 0.875, 0.2689], ["Ge", 0.625, 0.125, 0.2689], ["Ge", 0.875, 0.375, 0.2689], ["Ge", 0.625, 0.625, 0.2689], ["Ge", 0.875, 0.875, 0.2689], ["Ge", 0.0041, 0.9959, 0.2319], ["Ge", 0.2459, 0.2541, 0.2319], ["Ge", 0.0041, 0.4959, 0.2319], ["Ge", 0.2459, 0.7541, 0.2319], ["Ge", 0.5041, 0.9959, 0.2319], ["Ge", 0.7459, 0.2541, 0.2319], ["Ge", 0.5041, 0.4959, 0.2319], ["Ge", 0.7459, 0.7541, 0.2319], ["Ge", 0.125, 0.375, 0.1924], ["Sn", 0.375, 0.125, 0.1924], ["Ge", 0.125, 0.875, 0.1924], ["Sn", 0.375, 0.625, 0.1924], ["Ge", 0.625, 0.375, 0.1924], ["Sn", 0.875, 0.125, 0.1924], ["Ge", 0.625, 0.875, 0.1924], ["Sn", 0.875, 0.625, 0.1924], ["Ge", 0.0041, 0.2541, 0.1529], ["Ge", 0.2459, 0.9959, 0.1529], ["Ge", 0.0041, 0.7541, 0.1529], ["Ge", 0.2459, 0.4959, 0.1529], ["Ge", 0.5041, 0.2541, 0.1529], ["Ge", 0.7459, 0.9959, 0.1529], ["Ge", 0.5041, 0.7541, 0.1529], ["Ge", 0.7459, 0.4959, 0.1529], ["Ge", 0.125, 0.125, 0.116], ["Ge", 0.375, 0.375, 0.116], ["Ge", 0.125, 0.625, 0.116], ["Ge", 0.375, 0.875, 0.116], ["Ge", 0.625, 0.125, 0.116], ["Ge", 0.875, 0.375, 0.116], ["Ge", 0.625, 0.625, 0.116], ["Ge", 0.875, 0.875, 0.116], ["Ge", 0.9934, 0.0093, 0.0788], ["Ge", 0.2456, 0.2563, 0.0784], ["Ge", 0.0002, 0.4979, 0.0757], ["Ge", 0.2396, 0.7624, 0.0796], ["Ge", 0.5032, 0.0009, 0.0756], ["Ge", 0.7464, 0.2556, 0.0781], ["Ge", 0.4966, 0.5001, 0.0799], ["Ge", 0.746, 0.7554, 0.0767], ["Ge", 0.12, 0.3645, 0.0369], ["Sn", 0.3788, 0.1412, 0.0359], ["Ge", 0.1275, 0.8967, 0.0428], ["Sn", 0.3526, 0.6205, 0.0408], ["Ge", 0.6082, 0.3699, 0.0427], ["Sn", 0.8603, 0.1202, 0.0327], ["Ge", 0.62, 0.8757, 0.0345], ["Sn", 0.8741, 0.6317, 0.034], ["Ge", 0.0138, 0.2394, 0.9883], ["Ge", 0.2195, 0.0336, 0.9982], ["Ge", 0.9983, 0.7956, 0.003], ["Ge", 0.2266, 0.4962, 0.9944], ["Ge", 0.4831, 0.2747, 0.9864], ["Ge", 0.7607, 0.9409, 0.9834], ["Ge", 0.4906, 0.7333, 0.9987], ["Ge", 0.6972, 0.5228, 0.004], ["O", 0.4969, 0.6581, 0.5591], ["Nb", 0.7206, 0.9434, 0.556], ["Hf", 0.3813, 0.0088, 0.8241], ["O", 0.1699, 0.9249, 0.7545], ["Hf", 0.2302, 0.0068, 0.4319], ["O", 0.7996, 0.5947, 0.6067], ["O", 0.2496, 0.3806, 0.8238], ["O", 0.3619, 0.0384, 0.6951], ["O", 0.9773, 0.2642, 0.8561], ["O", 0.8691, 0.2519, 0.9632], ["O", 0.5666, 0.3705, 0.8464], ["O", 0.1282, 0.7923, 0.5258], ["O", 0.5333, 0.9066, 0.932], ["O", 0.8057, 0.0813, 0.698], ["Nb", 0.0557, 0.2445, 0.9032], ["O", 0.9594, 0.4288, 0.724], ["O", 0.9616, 0.0115, 0.8473], ["O", 0.0039, 0.4736, 0.4271], ["Nb", 0.1822, 0.2531, 0.7943], ["O", 0.741, 0.2713, 0.4369], ["O", 0.8789, 0.9048, 0.3873], ["O", 0.5271, 0.0997, 0.8265], ["Nb", 0.7904, 0.6576, 0.647], ["O", 0.0736, 0.7808, 0.9628], ["O", 0.9318, 0.7437, 0.6522], ["O", 0.9432, 0.9899, 0.6491], ["O", 0.8289, 0.1227, 0.7789], ["O", 0.161, 0.6156, 0.9067], ["Nb", 0.859, 0.4025, 0.8586], ["O", 0.3857, 0.0108, 0.7619], ["Nb", 0.2718, 0.9883, 0.6493], ["O", 0.1944, 0.1762, 0.8969], ["O", 0.8093, 0.5169, 0.7634], ["O", 0.7468, 0.5187, 0.8648], ["O", 0.0393, 0.6434, 0.7607], ["O", 0.2143, 0.9292, 0.8296], ["O", 0.0729, 0.3245, 0.9488], ["Nb", 0.9695, 0.5943, 0.4596], ["Nb", 0.5133, 0.0018, 0.7272], ["Nb", 0.8038, 0.4412, 0.7209], ["O", 0.9466, 0.8762, 0.7172], ["O", 0.1493, 0.0117, 0.6899], ["Nb", 0.03, 0.8662, 0.6668], ["O", 0.663, 0.7606, 0.6456], ["O", 0.7301, 0.8734, 0.8844], ["O", 0.2632, 0.1051, 0.6227], ["O", 0.5334, 0.1798, 0.8956], ["Nb", 0.731, 0.1281, 0.7358], ["O", 0.2324, 0.8069, 0.4285], ["O", 0.5966, 0.5639, 0.4947], ["O", 0.0447, 0.9686, 0.4251], ["O", 0.5375, 0.6161, 0.8359], ["O", 0.6214, 0.6336, 0.4022], ["Nb", 0.7407, 0.3187, 0.9429], ["O", 0.088, 0.54, 0.977], ["Nb", 0.2425, 0.0457, 0.7307], ["Nb", 0.569, 0.8963, 0.6396], ["O", 0.1374, 0.4104, 0.888], ["O", 0.7546, 0.4642, 0.9636], ["O", 0.8037, 0.0426, 0.4495], ["O", 0.9272, 0.6428, 0.5099], ["O", 0.1696, 0.071, 0.3796], ["O", 0.898, 0.2085, 0.4975], ["Nb", 0.8938, 0.1505, 0.8233], ["Nb", 0.6437, 0.8009, 0.9191], ["O", 0.5953, 0.6508, 0.9095], ["O", 0.1094, 0.1197, 0.9776], ["O", 0.9987, 0.846, 0.7919], ["Nb", 0.5312, 0.7004, 0.5176], ["O", 0.1994, 0.8525, 0.9054], ["O", 0.7346, 0.8023, 0.9602], ["O", 0.7429, 0.2973, 0.8931], ["O", 0.1524, 0.8776, 0.6346], ["Nb", 0.0551, 0.51, 0.9283], ["O", 0.2979, 0.5001, 0.9514], ["O", 0.2283, 0.9399, 0.4807], ["O", 0.6378, 0.8211, 0.5237], ["O", 0.4219, 0.8379, 0.8125], ["O", 0.6721, 0.313, 0.4981], ["O", 0.9072, 0.9187, 0.9952], ["O", 0.5725, 0.1461, 0.7158], ["O", 0.5704, 0.4379, 0.9195], ["Nb", 0.846, 0.9965, 0.8988], ["Nb", 0.7648, 0.1712, 0.4836], ["O", 0.243, 0.1816, 0.4325], ["O", 0.5859, 0.6142, 0.9827], ["O", 0.391, 0.9797, 0.4144], ["O", 0.599, 0.1154, 0.4046], ["Nb", 0.2697, 0.4643, 0.8649], ["O", 0.9432, 0.4835, 0.8228], ["O", 0.9483, 0.8834, 0.9098], ["O", 0.1253, 0.6465, 0.4715], ["O", 0.8113, 0.5092, 0.4636], ["O", 0.931, 0.7169, 0.4346], ["O", 0.2761, 0.6106, 0.8371], ["O", 0.358, 0.3295, 0.8812], ["O", 0.1281, 0.7696, 0.7006], ["O", 0.7113, 0.0567, 0.52], ["Nb", 0.4587, 0.5419, 0.9432], ["O", 0.4074, 0.5415, 0.89], ["O", 0.3837, 0.2227, 0.9508], ["O", 0.5393, 0.8901, 0.6936], ["O", 0.137, 0.6192, 0.393], ["O", 0.645, 0.0333, 0.6472], ["Nb", 0.5843, 0.5033, 0.8719], ["O", 0.0427, 0.7577, 0.8601], ["Nb", 0.9835, 0.5012, 0.7733], ["O", 0.101, 0.3965, 0.7756], ["O", 0.9521, 0.626, 0.9232], ["O", 0.5599, 0.4355, 0.4309], ["Nb", 0.072, 0.7621, 0.9132], ["O", 0.7683, 0.0216, 0.9415], ["O", 0.4186, 0.7144, 0.9556], ["O", 0.4165, 0.7826, 0.8828], ["O", 0.7379, 0.2978, 0.7299], ["Nb", 0.669, 0.4423, 0.469], ["O", 0.773, 0.0939, 0.8583], ["Nb", 0.9656, 0.7891, 0.5238], ["O", 0.2845, 0.1526, 0.8157], ["O", 0.9302, 0.4073, 0.9044], ["Nb", 0.8679, 0.9021, 0.4368], ["O", 0.3679, 0.0248, 0.883], ["O", 0.4733, 0.4274, 0.9806], ["Hf", 0.3598, 0.8951, 0.9209], ["Nb", 0.4066, 0.7093, 0.8411], ["O", 0.218, 0.1973, 0.7474], ["O", 0.4087, 0.9038, 0.6342], ["Nb", 0.3743, 0.1892, 0.9033], ["O", 0.9572, 0.1222, 0.9104], ["Nb", 0.8077, 0.085, 0.6406], ["O", 0.3747, 0.7349, 0.4953], ["O", 0.6503, 0.9901, 0.7538], ["O", 0.7632, 0.5381, 0.6824], ["O", 0.6034, 0.9075, 0.5892], ["Hf", 0.6287, 0.2044, 0.8535], ["O", 0.7293, 0.8172, 0.43], ["O", 0.9357, 0.8773, 0.4856], ["Nb", 0.0637, 0.8879, 0.8339], ["O", 0.7876, 0.0408, 0.5909], ["O", 0.7859, 0.2871, 0.8264], ["O", 0.2983, 0.9679, 0.9639], ["O", 0.8274, 0.2312, 0.6396], ["O", 0.0468, 0.1714, 0.8], ["Nb", 0.0562, 0.8069, 0.7434], ["O", 0.8598, 0.8492, 0.5572], ["O", 0.6208, 0.2429, 0.9662], ["Nb", 0.2257, 0.7778, 0.4824]]}, "structure_after_r2scan": {"lattice_angstrom": [[11.592, 0.0, 0.0], [0.0, 11.592, 0.0], [0.0, 0.0, 37.897]], "sites_fractional": [["Ge", 0.019, 0.9944, 0.3769], ["Ge", 0.226, 0.2198, 0.385], ["Ge", 0.0303, 0.5186, 0.3817], ["Ge", 0.2236, 0.7419, 0.3841], ["Ge", 0.4984, 0.0237, 0.3825], ["Ge", 0.708, 0.222, 0.3924], ["Ge", 0.5451, 0.5114, 0.388], ["Ge", 0.7128, 0.7492, 0.3864], ["Ge", 0.1217, 0.3672, 0.3472], ["Sn", 0.3776, 0.1427, 0.3403], ["Ge", 0.1262, 0.8669, 0.3396], ["Sn", 0.3821, 0.6216, 0.3518], ["Ge", 0.635, 0.3717, 0.3476], ["Sn", 0.8696, 0.1326, 0.3503], ["Ge", 0.6122, 0.8809, 0.3466], ["Sn", 0.8695, 0.6357, 0.3494], ["Ge", 0.9978, 0.253, 0.3066], ["Ge", 0.2497, 0.9975, 0.3048], ["Ge", 0.9989, 0.7482, 0.3045], ["Ge", 0.25, 0.4941, 0.3089], ["Ge", 0.5139, 0.266, 0.304], ["Ge", 0.7457, 0.9982, 0.3082], ["Ge", 0.5007, 0.7517, 0.3071], ["Ge", 0.7521, 0.4974, 0.3074], ["Ge", 0.125, 0.125, 0.2689], ["Ge", 0.375, 0.375, 0.2689], ["Ge", 0.125, 0.625, 0.2689], ["Ge", 0.375, 0.875, 0.2689], ["Ge", 0.625, 0.125, 0.2689], ["Ge", 0.875, 0.375, 0.2689], ["Ge", 0.625, 0.625, 0.2689], ["Ge", 0.875, 0.875, 0.2689], ["Ge", 0.0041, 0.9959, 0.2319], ["Ge", 0.2459, 0.2541, 0.2319], ["Ge", 0.0041, 0.4959, 0.2319], ["Ge", 0.2459, 0.7541, 0.2319], ["Ge", 0.5041, 0.9959, 0.2319], ["Ge", 0.7459, 0.2541, 0.2319], ["Ge", 0.5041, 0.4959, 0.2319], ["Ge", 0.7459, 0.7541, 0.2319], ["Ge", 0.125, 0.375, 0.1924], ["Sn", 0.375, 0.125, 0.1924], ["Ge", 0.125, 0.875, 0.1924], ["Sn", 0.375, 0.625, 0.1924], ["Ge", 0.625, 0.375, 0.1924], ["Sn", 0.875, 0.125, 0.1924], ["Ge", 0.625, 0.875, 0.1924], ["Sn", 0.875, 0.625, 0.1924], ["Ge", 0.0041, 0.2541, 0.1529], ["Ge", 0.2459, 0.9959, 0.1529], ["Ge", 0.0041, 0.7541, 0.1529], ["Ge", 0.2459, 0.4959, 0.1529], ["Ge", 0.5041, 0.2541, 0.1529], ["Ge", 0.7459, 0.9959, 0.1529], ["Ge", 0.5041, 0.7541, 0.1529], ["Ge", 0.7459, 0.4959, 0.1529], ["Ge", 0.125, 0.125, 0.116], ["Ge", 0.375, 0.375, 0.116], ["Ge", 0.125, 0.625, 0.116], ["Ge", 0.375, 0.875, 0.116], ["Ge", 0.625, 0.125, 0.116], ["Ge", 0.875, 0.375, 0.116], ["Ge", 0.625, 0.625, 0.116], ["Ge", 0.875, 0.875, 0.116], ["Ge", 0.9886, 0.01, 0.0774], ["Ge", 0.2552, 0.2478, 0.0798], ["Ge", 0.0076, 0.493, 0.0768], ["Ge", 0.24, 0.7616, 0.0805], ["Ge", 0.5074, 0.994, 0.0772], ["Ge", 0.7492, 0.2507, 0.0781], ["Ge", 0.4968, 0.4977, 0.0799], ["Ge", 0.753, 0.7484, 0.0776], ["Ge", 0.1359, 0.3628, 0.0404], ["Sn", 0.3792, 0.1236, 0.0365], ["Ge", 0.1195, 0.8859, 0.0437], ["Sn", 0.3535, 0.6222, 0.0411], ["Ge", 0.6081, 0.3611, 0.0445], ["Sn", 0.8475, 0.1153, 0.029], ["Ge", 0.6257, 0.8654, 0.0377], ["Sn", 0.8802, 0.6209, 0.0342], ["Ge", 0.0261, 0.2333, 0.0013], ["Ge", 0.2174, 0.0172, 0.002], ["Ge", 0.9994, 0.7826, 0.0018], ["Ge", 0.2268, 0.4997, 0.9969], ["Ge", 0.4914, 0.2639, 0.9938], ["Ge", 0.7533, 0.9265, 0.9862], ["Ge", 0.5139, 0.715, 0.0038], ["Ge", 0.7099, 0.4996, 0.008], ["O", 0.4905, 0.6612, 0.5582], ["Nb", 0.7172, 0.9487, 0.5558], ["Hf", 0.3613, 0.9995, 0.8282], ["O", 0.1729, 0.8758, 0.7546], ["Hf", 0.2297, 0.0132, 0.4305], ["O", 0.7841, 0.5834, 0.6049], ["O", 0.1956, 0.3668, 0.8366], ["O", 0.3485, 0.0217, 0.7], ["O", 0.9417, 0.2423, 0.8671], ["O", 0.8461, 0.2228, 0.9459], ["O", 0.5369, 0.3566, 0.8466], ["O", 0.1261, 0.7974, 0.5248], ["O", 0.5153, 0.9146, 0.9374], ["O", 0.8003, 0.0514, 0.7029], ["Nb", 0.0241, 0.2142, 0.9139], ["O", 0.9602, 0.3819, 0.7236], ["O", 0.9232, 0.9784, 0.8462], ["O", 0.0006, 0.4778, 0.4266], ["Nb", 0.1656, 0.2442, 0.8023], ["O", 0.741, 0.2749, 0.4355], ["O", 0.877, 0.908, 0.3862], ["O", 0.5135, 0.0786, 0.8283], ["Nb", 0.7797, 0.6394, 0.6461], ["O", 0.0838, 0.7713, 0.9623], ["O", 0.9199, 0.7275, 0.6508], ["O", 0.9335, 0.9738, 0.6505], ["O", 0.8194, 0.0984, 0.7832], ["O", 0.1416, 0.5785, 0.9056], ["Nb", 0.8394, 0.3874, 0.8597], ["O", 0.3728, 0.988, 0.7663], ["Nb", 0.262, 0.9756, 0.6531], ["O", 0.1731, 0.1656, 0.9076], ["O", 0.8078, 0.4863, 0.7576], ["O", 0.7268, 0.5063, 0.8575], ["O", 0.0287, 0.6113, 0.7591], ["O", 0.1811, 0.9445, 0.8277], ["O", 0.0356, 0.312, 0.9582], ["Nb", 0.9666, 0.5984, 0.4588], ["Nb", 0.5018, 0.9785, 0.7308], ["Nb", 0.8057, 0.4037, 0.7165], ["O", 0.9427, 0.8517, 0.7168], ["O", 0.1384, 0.9843, 0.6935], ["Nb", 0.0201, 0.8468, 0.6669], ["O", 0.6532, 0.7446, 0.6472], ["O", 0.7067, 0.8497, 0.8896], ["O", 0.2476, 0.0994, 0.6299], ["O", 0.5088, 0.1726, 0.8967], ["Nb", 0.7224, 0.1011, 0.7394], ["O", 0.2342, 0.8083, 0.4274], ["O", 0.5938, 0.5712, 0.4943], ["O", 0.0424, 0.9691, 0.4242], ["O", 0.5145, 0.6048, 0.8389], ["O", 0.6294, 0.6308, 0.402], ["Nb", 0.7207, 0.3069, 0.9406], ["O", 0.0852, 0.5301, 0.9788], ["Nb", 0.2291, 0.016, 0.7357], ["Nb", 0.5635, 0.8833, 0.6401], ["O", 0.1076, 0.3789, 0.8997], ["O", 0.7606, 0.4377, 0.9676], ["O", 0.8027, 0.046, 0.4499], ["O", 0.9235, 0.6509, 0.509], ["O", 0.1663, 0.0735, 0.3795], ["O", 0.8946, 0.2177, 0.4957], ["Nb", 0.8713, 0.1324, 0.8289], ["Nb", 0.6035, 0.7854, 0.9234], ["O", 0.5931, 0.6213, 0.913], ["O", 0.1165, 0.1197, 0.9847], ["O", 0.987, 0.8205, 0.7891], ["Nb", 0.5274, 0.7056, 0.5171], ["O", 0.2177, 0.7947, 0.904], ["O", 0.6998, 0.7917, 0.9635], ["O", 0.7138, 0.3026, 0.8891], ["O", 0.1449, 0.8666, 0.6358], ["Nb", 0.0292, 0.4865, 0.9332], ["O", 0.2988, 0.5115, 0.9547], ["O", 0.2236, 0.9438, 0.4793], ["O", 0.6314, 0.8298, 0.5258], ["O", 0.3807, 0.8212, 0.8251], ["O", 0.6683, 0.3185, 0.4967], ["O", 0.9019, 0.8935, 0.9904], ["O", 0.564, 0.1212, 0.7193], ["O", 0.5541, 0.4166, 0.9198], ["Nb", 0.8265, 0.9639, 0.9003], ["Nb", 0.7623, 0.1778, 0.4819], ["O", 0.2437, 0.1871, 0.4308], ["O", 0.5956, 0.5879, 0.9887], ["O", 0.3908, 0.9837, 0.4138], ["O", 0.6004, 0.1177, 0.4039], ["Nb", 0.2378, 0.4601, 0.8762], ["O", 0.9325, 0.442, 0.8191], ["O", 0.9387, 0.852, 0.9091], ["O", 0.1215, 0.654, 0.471], ["O", 0.8074, 0.513, 0.4629], ["O", 0.9283, 0.7192, 0.4333], ["O", 0.2589, 0.591, 0.844], ["O", 0.3318, 0.3314, 0.8912], ["O", 0.117, 0.7393, 0.6978], ["O", 0.7124, 0.0634, 0.5214], ["Nb", 0.4638, 0.5296, 0.9467], ["O", 0.3938, 0.5412, 0.8938], ["O", 0.3768, 0.2065, 0.9559], ["O", 0.5261, 0.8733, 0.6961], ["O", 0.1411, 0.6174, 0.3929], ["O", 0.642, 0.0163, 0.6519], ["Nb", 0.5701, 0.4871, 0.8723], ["O", 0.0465, 0.746, 0.8594], ["Nb", 0.9805, 0.4654, 0.7709], ["O", 0.1141, 0.3787, 0.7733], ["O", 0.9475, 0.6229, 0.9277], ["O", 0.5558, 0.4394, 0.4301], ["Nb", 0.0656, 0.7408, 0.9135], ["O", 0.7614, 0.0001, 0.943], ["O", 0.4542, 0.7083, 0.959], ["O", 0.4464, 0.7758, 0.8915], ["O", 0.7306, 0.2698, 0.7308], ["Nb", 0.6646, 0.4483, 0.4679], ["O", 0.7512, 0.0814, 0.8649], ["Nb", 0.9655, 0.7959, 0.5228], ["O", 0.2848, 0.157, 0.8199], ["O", 0.8944, 0.4199, 0.9053], ["Nb", 0.8664, 0.906, 0.4354], ["O", 0.3442, 0.0188, 0.8844], ["O", 0.4648, 0.4116, 0.9818], ["Hf", 0.3497, 0.8936, 0.9217], ["Nb", 0.3875, 0.6906, 0.8531], ["O", 0.1865, 0.1545, 0.7558], ["O", 0.403, 0.9011, 0.6365], ["Nb", 0.3517, 0.1847, 0.9097], ["O", 0.9601, 0.0715, 0.9106], ["Nb", 0.8002, 0.0732, 0.6441], ["O", 0.3742, 0.7413, 0.4948], ["O", 0.6394, 0.9641, 0.7571], ["O", 0.7701, 0.5117, 0.6798], ["O", 0.602, 0.9039, 0.5921], ["Hf", 0.6055, 0.192, 0.8551], ["O", 0.7284, 0.8207, 0.4287], ["O", 0.9363, 0.8812, 0.4843], ["Nb", 0.0421, 0.8727, 0.8312], ["O", 0.7756, 0.0446, 0.5944], ["O", 0.7656, 0.2654, 0.8268], ["O", 0.2749, 0.9571, 0.9632], ["O", 0.8183, 0.2195, 0.6512], ["O", 0.0297, 0.1686, 0.8114], ["Nb", 0.0506, 0.7722, 0.7417], ["O", 0.8568, 0.8615, 0.5559], ["O", 0.6149, 0.2233, 0.9681], ["Nb", 0.2249, 0.7831, 0.4804]]}, "definitions": "The barrier for holes is the channel's valence edge less the insulator's, and that for electrons is the insulator's conduction edge less the channel's. By our own rule, the glass's valence edge passes over one filled level for every 20 anions, which in oxides usually puts it 0.2 to 0.7 eV under the highest, and with nitrogen can put it further. Its conduction edge passes over up to as many empty levels that are spread over fewer than ten atoms.", "notes_on_the_results": {"caveats": ["The channel has next to no gap in this calculation, and any that the real one has would lower the barrier for electrons."]}, "run_times": ["r²SCAN and HSE06 on the channel's crystal in our DFT code (8 atoms): 55 s on 16 vCPUs (Intel Xeon).", "melt, quench and vibrations of the glass with PET-MAD, 6 runs (100 atoms): 1,700 to 2,120 s each on 4 vCPUs (AMD EPYC).", "r²SCAN relaxation of the glass in our DFT code, 6 runs (100 atoms): 446 to 1,122 s each on 16 vCPUs (AMD EPYC, Intel Xeon).", "levels of the glass in our DFT code, once with HSE06 and twice with dielectric-dependent PBE0, 6 runs (100 atoms): 338 to 763 s each on 16 vCPUs (AMD EPYC, Intel Xeon).", "melt and quench of the insulator on the channel with PET-MAD, 10 runs (235 atoms): 581 to 1,154 s each on 16 vCPUs (AMD EPYC, Intel Xeon).", "r²SCAN relaxation of the stack in our DFT code, 10 runs (235 atoms): 431 to 1,075 s each on 16 vCPUs (AMD EPYC, Intel Xeon)."]}